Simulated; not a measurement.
{"material": "amorphous Si₆₉P₂₁Al₁₀ oxide", "nominal_atomic_percent": {"Al": 3.27, "O": 67.27, "P": 6.87, "Si": 22.59}, "how_its_cells_were_made": "The learned potential PET-MAD-S 1.6 cooled 6 melts of about 99 atoms (starting temperature 4100 to 4500 K) at 89 to 99 K/ps, with its pressure corrected to DFT's, to 45% of their starting temperature, and then to 300 K in a few ps. VASP, in r²SCAN+rVV10 without spin, then relaxed each glass's atoms and volume at 0 K. Springs kept the hot anions from pairing. So fast a quench leaves more disorder than a real glass has, and the composition may really crystallise or unmix.", "cell": "Number 6 of 6. One cell's values scatter about the glass's.", "atoms_in_the_cell": {"Al": 3, "O": 66, "P": 7, "Si": 22}, "structure": {"method": "A learned potential's quench, last relaxed in r²SCAN+rVV10 by our DFT code.", "cubic_cell_side_angstrom": 11.236, "positions_angstrom": {"Al": [[7.1, 10.15, 9.38], [6.74, 3.04, 7.51], [7.97, 10.63, 4.14]], "O": [[2.09, 9.63, 9.57], [3.08, 7.86, 7.06], [3.43, 10.49, 2.89], [6.98, 9.49, 0.16], [5.12, 2.29, 10.76], [6.64, 3.3, 1.55], [10.27, 1.8, 7.92], [8.79, 10.45, 9.57], [0.29, 8.06, 10.89], [5.14, 3.56, 8.2], [7.08, 7.22, 6.24], [4.5, 5.12, 3.28], [1.02, 4.91, 5.76], [3.33, 0.82, 9.44], [0.18, 4.08, 2.85], [7.41, 9.99, 2.57], [4.1, 0.02, 0.49], [10.95, 8.4, 4.84], [7.07, 3.59, 4.12], [2.84, 9.68, 5.31], [0.95, 10.64, 3.81], [1.28, 2.54, 6.78], [9.2, 7.6, 3.16], [5.04, 1.97, 3.92], [6.27, 2.06, 6.2], [5.79, 11.2, 9.62], [6.88, 0.68, 0.92], [9.73, 10.76, 3.94], [6.26, 4.75, 10.74], [8.24, 5.29, 2.36], [1.22, 0.22, 7.97], [0.29, 6.72, 3.02], [2.9, 4.59, 7.59], [5.64, 7.37, 10.74], [0.74, 4.42, 8.94], [2.7, 1.07, 4.62], [4.16, 4.19, 0.94], [4.64, 8.83, 1.37], [0.09, 5.61, 0.66], [9.66, 1.5, 10.46], [9.1, 10.68, 0.91], [5.07, 5.67, 6.86], [2.08, 9.53, 0.9], [10.24, 6.22, 9.55], [11.08, 0.51, 5.81], [3.61, 10.32, 7.53], [11.12, 1.59, 3.56], [10.13, 5.1, 7.33], [10.13, 3.5, 5.08], [9.18, 7.09, 0.58], [7.48, 1.01, 4.13], [2.31, 5.36, 2.0], [6.83, 9.15, 8.03], [2.96, 3.1, 2.83], [7.74, 2.2, 8.65], [9.54, 3.89, 9.41], [6.88, 7.42, 1.82], [7.44, 4.53, 6.88], [5.11, 9.04, 6.03], [9.08, 2.91, 2.6], [7.57, 9.66, 5.48], [3.27, 3.46, 5.38], [10.0, 6.04, 4.88], [4.32, 5.68, 9.25], [6.83, 6.29, 8.69], [0.02, 10.66, 10.78]], "P": [[4.36, 4.83, 7.94], [3.57, 4.49, 2.35], [10.98, 0.23, 4.3], [3.64, 9.09, 6.54], [10.46, 7.29, 4.05], [10.59, 4.86, 8.82], [7.56, 10.67, 1.22]], "Si": [[10.58, 6.78, 11.05], [8.37, 6.83, 1.97], [10.37, 3.05, 3.52], [5.58, 3.56, 0.38], [9.26, 2.29, 9.1], [0.7, 5.41, 2.13], [4.67, 0.78, 10.4], [2.56, 10.88, 8.65], [2.09, 3.87, 6.38], [2.55, 10.77, 4.17], [3.56, 10.04, 1.36], [6.73, 5.92, 7.09], [3.54, 2.39, 4.2], [7.7, 3.79, 2.65], [0.36, 1.3, 7.17], [6.7, 8.81, 6.48], [9.72, 11.13, 10.67], [6.01, 8.26, 0.78], [10.64, 4.87, 5.8], [6.5, 2.14, 4.64], [5.81, 6.03, 9.89], [1.11, 9.46, 10.84]]}}, "density": {"method": "The volume that VASP's r²SCAN+rVV10 gave after the learned potential's quench.", "known_error": "It was 4% from the measured density (root mean square) in 45 oxide glasses and dense films.", "g_per_cm3": 2.31}, "thermal_conductivity": {"method": "Calculated by the harmonic theory of Allen and Feldman, in r²SCAN+rVV10 without spin, by our plane-wave PAW DFT code. That relaxed the cell's atoms again at its volume, to 0.003 eV/Å, and found its force constants by perturbation theory, at 500 eV and Γ. They were interpolated to 4×4×4 wavevectors, with the long-ranged forces of the Born charges. A mode's diffusivity sums its couplings to the others by the heat flux, and we gave that sum's delta function a Gaussian's standard deviation of 1.5 meV, which is four spacings of the lower half of the modes. The modes have Bose–Einstein statistics, and the structure is frozen at every temperature. Anharmonicity, the long free paths of sound waves, any electrons' heat and a film's interfaces are left out.", "known_error": "It usually reads low, and it failed its check on films. For about 55 bulk oxide glasses at room temperature, it gave a median 0.8 of the measured value, and 0.65 to 1.1 for eight in ten. About a quarter of those were measured as diffusivities, which we multiplied by our own heat capacities. For 19 oxide and nitride films the median was 0.8 too, but that range was 0.5 to 1.6, and it predicted the changes between one laboratory's films no better than assuming none. In–Zn and In–Ga–Zn oxides read 0.45 to 0.75, and no oxide of Hf or Zr could be checked. Other temperatures are nearly unchecked, and the cold values can be much lower still, as Si₃N₄'s was at 100 K.", "at_300_k_w_per_m_k": 0.874, "along_x_y_and_z_at_300_k_w_per_m_k": [0.968, 0.787, 0.869], "by_temperature_w_per_m_k": {"100 K": 0.443, "150 K": 0.61, "200 K": 0.726, "250 K": 0.81, "300 K": 0.874, "400 K": 0.964, "500 K": 1.02, "600 K": 1.06}}, "dielectric_response": {"method": "Perturbation theory in r²SCAN+rVV10 by our DFT code, on a shifted 2×2×2 mesh, with the ions' part from the harmonic modes at Γ. One soft mode can dominate that part in a cell.", "known_error": "These weren't themselves checked against measurements. In 356 oxide cells both constants were a median 2% above those of a method in VASP, whose static constant erred by about 25% against measured oxides. That one was 1.6 to 1.8 times too high for five of nine films with much La or Zr, and only 0.4 to 0.6 of the four highest measured constants, those of Nb₂O₅, SrTa₂O₆, LaLuO₃ and a bismuth borate.", "electronic_dielectric_constant": 2.19, "static_dielectric_constant": 4.12, "mean_born_charges_e": {"Al": 2.72, "O": -1.58, "P": 3.4, "Si": 3.29}}, "run_times": ["r²SCAN+rVV10 relaxation, perturbation theory with a field and Allen–Feldman sums in our DFT code (98 atoms): 383 s on 16 vCPUs (AMD EPYC)."]}